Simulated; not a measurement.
{"formula": "BaAlSi4O3N5", "space_group": "Cmc2_1", "property": "phonon spectrum", "method": {"name": "harmonic phonons by finite displacements in r²SCAN", "program": "The DFT code for the forces and phonopy 4.13 for the interpolation, with our own scripts for the force constants and sums", "known_error": "In our tests of r²SCAN on insulators without moments, the highest optical frequency at Γ, without any longitudinal shift, was typically 1.3% from the measured one (91 crystals) and the entropy at 298 K 1.2% (62), with nine in ten within about 6 and 4%, but one soft polar mode was 30% too low."}, "notes": ["The force constants are from frozen waves at 6 distinct wavevectors, on a superlattice that is at least 11 Å across.", "The LO–TO splitting is from Born charges and ε∞ found by perturbation theory with r²SCAN.", "The optical frequencies at Γ are without the shift of the longitudinal modes.", "The sums over the modes are given whether or not the crystal survives to each temperature, and leave out anharmonicity and thermal expansion.", "An instability between the calculated wavevectors could be missed, as could a weak one to a uniform strain.", "The Debye temperature is that of a Debye spectrum with the same mean frequency, and can lie far from the usual one, which rests on the sound waves.", "The dispersion's lines are in the reciprocal axes of the conventional cell, and run from Γ up to the wave that doubles the primitive cell. A point with * is interpolated, which is least sure for the lowest branches, and can make a real mode imaginary. At ζ = 0 the longitudinal modes have their shift for that direction.", "Wavevectors q are in the reciprocal axes of the conventional cell. After ≡ comes the shortest equivalent one.", "The remaining notes are on the crystal's structure and ground state.", "The gap in r²SCAN is typically 20 to 30% too narrow, by our tests."], "structure": {"cell": {"a": 5.631, "b": 13.701, "c": 9.377}, "sites": [["Ba", "4a", 0, 0.0274, 0], ["Al", "4a", 0, 0.4714, 0.2712], ["Si", "4a", 0, 0.2891, 0.0607], ["Si", "4a", 0, 0.2976, 0.5029], ["Si", "8b", 0.2488, 0.3279, 0.7826], ["O", "4a", 0, 0.4, 0.1165], ["O", "8b", 0.2471, 0.4468, 0.7622], ["N", "4a", 0, 0.1999, 0.3788], ["N", "4a", 0, 0.2908, 0.875], ["N", "4a", 0, 0.4076, 0.4349], ["N", "8b", 0.2484, 0.2235, 0.1139]], "relaxed_in": "r²SCAN", "starting_structure": "a calculated one from the Open Quantum Materials Database"}, "values": {"has_imaginary_modes": false, "highest_frequency_cm-1": 1193, "optical_frequencies_at_gamma_cm-1": [39, 54, 58, 78, 116, 120, 121, 128, 144, 162, 175, 192, 207, 212, 242, 249, 262, 272, 281, 292, 297, 322, 328, 332, 333, 338, 340, 347, 349, 357, 372, 375, 396, 418, 426, 441, 446, 455, 461, 463, 483, 525, 540, 580, 583, 592, 603, 614, 629, 630, 647, 660, 661, 707, 713, 749, 751, 820, 823, 869, 875, 881, 885, 889, 896, 899, 902, 904, 921, 929, 946, 946, 950, 964, 992, 1006, 1025, 1041, 1065, 1167, 1168], "highest_longitudinal_frequency_at_gamma_cm-1": 1193, "frequencies_at_zone_boundary_cm-1": {"q = (1/2, 1/2, 0)": [36, 59, 64, 83, 88, 96, 106, 126, 144, 158, 164, 167, 204, 207, 216, 228, 236, 245, 265, 273, 282, 283, 300, 309, 317, 331, 336, 345, 347, 354, 367, 369, 378, 381, 406, 425, 430, 435, 441, 466, 471, 488, 492, 494, 498, 517, 534, 569, 574, 585, 605, 623, 636, 641, 649, 669, 670, 687, 697, 723, 851, 852, 860, 860, 892, 894, 899, 904, 906, 908, 915, 918, 944, 945, 994, 996, 997, 1000, 1017, 1031, 1053, 1056, 1161, 1163], "q = (0, 0, 1/2)": [41, 41, 57, 57, 90, 90, 97, 97, 119, 119, 150, 150, 171, 171, 201, 201, 207, 207, 254, 254, 287, 287, 289, 289, 302, 302, 329, 329, 339, 339, 347, 347, 379, 379, 401, 401, 411, 411, 443, 443, 454, 454, 485, 485, 545, 545, 572, 572, 606, 606, 635, 635, 641, 641, 663, 663, 701, 701, 747, 747, 821, 821, 878, 878, 887, 887, 900, 900, 900, 900, 915, 915, 948, 948, 957, 957, 994, 994, 1014, 1014, 1073, 1073, 1176, 1176], "q = (1, 0, 1/2) ≡ (0, 1, 1/2)": [45, 45, 64, 64, 94, 94, 107, 107, 143, 143, 145, 145, 174, 174, 192, 192, 201, 201, 265, 265, 268, 268, 284, 284, 307, 307, 321, 321, 343, 343, 357, 357, 386, 386, 398, 398, 414, 414, 447, 447, 451, 451, 476, 476, 529, 529, 562, 562, 606, 606, 633, 633, 640, 640, 679, 679, 704, 704, 747, 747, 821, 821, 878, 878, 885, 885, 887, 887, 900, 900, 916, 916, 955, 955, 957, 957, 984, 984, 1014, 1014, 1083, 1083, 1178, 1178], "q = (1, 0, 0) ≡ (0, 1, 0)": [47, 48, 55, 71, 83, 83, 93, 107, 124, 133, 139, 157, 171, 179, 191, 204, 213, 219, 237, 257, 261, 270, 283, 302, 308, 310, 310, 330, 334, 338, 348, 360, 384, 388, 391, 397, 418, 443, 453, 454, 457, 465, 484, 494, 511, 525, 551, 557, 581, 589, 611, 623, 661, 665, 673, 687, 694, 732, 735, 750, 820, 823, 872, 875, 881, 885, 889, 896, 899, 903, 904, 923, 946, 950, 963, 964, 968, 999, 1013, 1026, 1043, 1102, 1181, 1182], "q = (1/2, 1/2, 1/2)": [53, 53, 76, 76, 99, 99, 117, 117, 144, 144, 167, 167, 200, 200, 221, 221, 246, 246, 261, 261, 282, 282, 294, 294, 311, 311, 348, 348, 354, 354, 371, 371, 399, 399, 417, 417, 443, 443, 453, 453, 467, 467, 493, 493, 518, 518, 534, 534, 581, 581, 624, 624, 634, 634, 658, 658, 673, 673, 713, 713, 851, 851, 860, 860, 895, 895, 897, 897, 910, 910, 916, 916, 948, 948, 983, 983, 1002, 1002, 1023, 1023, 1060, 1060, 1162, 1162]}, "dispersion_cm-1": {"(ζ, 0, 0)": {"ζ = 0": [0, 0, 0, 39, 58, 78, 99, 116, 120, 122, 128, 144, 162, 175, 192, 207, 215, 242, 255, 262, 272, 281, 292, 297, 322, 328, 332, 333, 340, 347, 349, 356, 357, 372, 375, 396, 418, 426, 446, 450, 455, 461, 463, 483, 525, 540, 580, 583, 592, 603, 629, 630, 632, 647, 661, 666, 707, 713, 749, 751, 820, 833, 869, 881, 885, 886, 896, 899, 902, 904, 921, 929, 946, 946, 948, 964, 992, 1006, 1025, 1032, 1041, 1065, 1167, 1168], "ζ = 1/2*": [49, 55, 63, 87, 93, 105, 109, 129, 134, 154, 160, 169, 193, 201, 216, 224, 243, 245, 268, 277, 283, 296, 305, 306, 311, 320, 333, 337, 348, 360, 360, 375, 381, 384, 417, 421, 430, 435, 441, 460, 468, 485, 492, 496, 499, 517, 535, 567, 575, 588, 605, 622, 635, 638, 656, 663, 676, 685, 695, 723, 851, 852, 860, 860, 892, 896, 897, 905, 906, 908, 916, 918, 944, 944, 994, 997, 998, 998, 1017, 1031, 1054, 1054, 1162, 1162], "ζ = 1": [47, 48, 55, 71, 83, 83, 93, 107, 124, 133, 139, 157, 171, 179, 191, 204, 213, 219, 237, 257, 261, 270, 283, 302, 308, 310, 310, 330, 334, 338, 348, 360, 384, 388, 391, 397, 418, 443, 453, 454, 457, 465, 484, 494, 511, 525, 551, 557, 581, 589, 611, 623, 661, 665, 673, 687, 694, 732, 735, 750, 820, 823, 872, 875, 881, 885, 889, 896, 899, 903, 904, 923, 946, 950, 963, 964, 968, 999, 1013, 1026, 1043, 1102, 1181, 1182]}, "(0, ζ, 0)": {"ζ = 0": [0, 0, 0, 39, 54, 58, 88, 116, 121, 128, 131, 144, 162, 175, 192, 207, 212, 242, 249, 262, 272, 282, 292, 297, 322, 328, 332, 334, 338, 340, 347, 354, 357, 375, 385, 396, 418, 438, 441, 446, 455, 463, 470, 483, 525, 541, 583, 587, 593, 603, 614, 630, 632, 647, 660, 661, 707, 713, 751, 751, 820, 823, 869, 875, 881, 885, 889, 896, 902, 904, 921, 922, 941, 946, 950, 964, 988, 992, 1008, 1035, 1041, 1103, 1167, 1193], "ζ = 1/2*": [34, 37, 50, 67, 70, 74, 99, 104, 116, 126, 128, 141, 177, 183, 201, 204, 207, 216, 245, 264, 269, 284, 287, 296, 301, 316, 333, 335, 337, 341, 349, 355, 362, 386, 392, 398, 418, 434, 448, 449, 460, 464, 478, 485, 518, 533, 569, 574, 586, 588, 613, 626, 655, 659, 661, 676, 697, 724, 745, 751, 820, 823, 870, 875, 881, 885, 889, 896, 903, 904, 907, 924, 946, 950, 952, 964, 977, 998, 1010, 1030, 1042, 1102, 1172, 1190], "ζ = 1": [47, 48, 55, 71, 83, 83, 93, 107, 124, 133, 139, 157, 171, 179, 191, 204, 213, 219, 237, 257, 261, 270, 283, 302, 308, 310, 310, 330, 334, 338, 348, 360, 384, 388, 391, 397, 418, 443, 453, 454, 457, 465, 484, 494, 511, 525, 551, 557, 581, 589, 611, 623, 661, 665, 673, 687, 694, 732, 735, 750, 820, 823, 872, 875, 881, 885, 889, 896, 899, 903, 904, 923, 946, 950, 963, 964, 968, 999, 1013, 1026, 1043, 1102, 1181, 1182]}, "(0, 0, ζ)": {"ζ = 0": [0, 0, 0, 39, 54, 58, 78, 120, 121, 123, 128, 144, 169, 175, 192, 207, 212, 242, 249, 262, 272, 281, 292, 305, 322, 328, 333, 334, 338, 340, 347, 349, 357, 372, 379, 396, 418, 426, 441, 446, 455, 461, 463, 506, 540, 542, 580, 583, 592, 603, 614, 629, 630, 647, 660, 666, 709, 713, 749, 752, 820, 823, 875, 881, 885, 889, 892, 896, 899, 902, 916, 929, 942, 946, 950, 964, 982, 1006, 1008, 1025, 1065, 1080, 1168, 1183], "ζ = 1/4*": [38, 40, 42, 54, 60, 77, 81, 115, 116, 128, 135, 155, 156, 172, 192, 193, 209, 250, 260, 262, 268, 278, 292, 300, 302, 322, 326, 335, 337, 341, 343, 347, 365, 381, 384, 400, 417, 424, 441, 452, 454, 454, 464, 501, 540, 545, 570, 591, 592, 612, 613, 632, 641, 645, 654, 670, 703, 709, 748, 750, 820, 822, 876, 880, 886, 888, 895, 897, 900, 902, 915, 923, 945, 947, 952, 962, 985, 1003, 1010, 1021, 1068, 1078, 1170, 1181], "ζ = 1/2": [41, 41, 57, 57, 90, 90, 97, 97, 119, 119, 150, 150, 171, 171, 201, 201, 207, 207, 254, 254, 287, 287, 289, 289, 302, 302, 329, 329, 339, 339, 347, 347, 379, 379, 401, 401, 411, 411, 443, 443, 454, 454, 485, 485, 545, 545, 572, 572, 606, 606, 635, 635, 641, 641, 663, 663, 701, 701, 747, 747, 821, 821, 878, 878, 887, 887, 900, 900, 900, 900, 915, 915, 948, 948, 957, 957, 994, 994, 1014, 1014, 1073, 1073, 1176, 1176]}}, "density_of_states": {"bin_width_cm-1": 100, "percent_of_modes": [7, 10, 11, 14, 11, 6, 10, 3, 9, 11, 5, 2]}, "mean_frequency_cm-1": 537, "mean_frequency_by_element_cm-1": {"Ba": 80, "Al": 477, "Si": 552, "O": 498, "N": 651}, "debye_temperature_of_the_mean_frequency_K": 1030, "widest_gap_cm-1": 68, "branch_groups": [{"branches": 60, "range_cm-1": [0, 752], "kinetic_energy_percent": {"Si": 32, "N": 26, "O": 23}}, {"branches": 2, "range_cm-1": [820, 852], "kinetic_energy_percent": {"N": 77, "Si": 22}}, {"branches": 10, "range_cm-1": [858, 929], "kinetic_energy_percent": {"N": 52, "Si": 23, "O": 23}}, {"branches": 10, "range_cm-1": [939, 1103], "kinetic_energy_percent": {"N": 60, "O": 20, "Si": 19}}, {"branches": 2, "range_cm-1": [1161, 1193], "kinetic_energy_percent": {"N": 76, "Si": 18}}], "zero_point_energy_meV_per_atom": 99.8, "vibrational_free_energy_meV_per_atom": {"50 K": 100, "100 K": 98, "200 K": 92, "298 K": 80, "600 K": 15, "1000 K": -122}, "vibrational_entropy_J_per_K_mol_atoms": {"50 K": 1.2, "100 K": 3.5, "200 K": 8.9, "298 K": 14.1, "600 K": 26.9, "1000 K": 38.3}, "isochoric_heat_capacity_J_per_K_mol_atoms": {"50 K": 2.1, "100 K": 5.2, "200 K": 10.8, "298 K": 15.0, "600 K": 21.1, "1000 K": 23.4}, "isochoric_specific_heat_at_298_K_J_per_g_K": 0.531, "mean_on_site_force_constant_N_per_m": {"Ba": 68, "Al": 445, "Si": 621, "O": 319, "N": 435}, "rms_displacement_along_one_axis_at_298_K_Å": {"Ba": 0.11, "Al": 0.066, "Si": 0.057, "O": 0.091, "N": 0.078}, "rms_displacement_along_one_axis_at_0_K_Å": {"Ba": 0.042, "Al": 0.043, "Si": 0.039, "O": 0.058, "N": 0.053}, "rms_displacement_by_axis_at_298_K_Å": {"Ba": {"a": 0.12, "b": 0.118, "c": 0.09}, "Al": {"a": 0.068, "b": 0.06, "c": 0.071}, "Si": {"a": 0.055, "b": 0.063, "c": 0.053}, "O": {"a": 0.11, "b": 0.069, "c": 0.09}, "N": {"a": 0.08, "b": 0.087, "c": 0.066}}}, "ground_state": {"method": "r²SCAN", "program": "dft", "energy_above_hull_meV_per_atom": 40, "magnetic_order": "none"}, "notes_on_the_results": {"notes": ["The zone's boundary is listed only where a wave doubles the cell. The softest mode there has 67% of its kinetic energy on Ba and 17% on O. O moves furthest."]}, "run_times": {"this_property": ["r²SCAN single point (28 atoms, 48 k-points): 31 s on 4 vCPUs (AMD EPYC).", "r²SCAN single point, 209 runs: from 9 s (28 atoms, 48 k-points) to 30 s (56 atoms, 24 k-points) on 16 vCPUs (AMD EPYC), summing to 64 min.", "r²SCAN DFPT permittivity and Born charges with their ground state (28 atoms, 45 k-points, further k-points of its own for the field's response): 31 s on 16 vCPUs (AMD EPYC).", "phonopy, phonon spectrum and thermal properties from given force constants (28 atoms): 8 s on 4 vCPUs (AMD EPYC).", "phonopy, phonon density of states from given force constants (28 atoms): 3 s on 4 vCPUs (AMD EPYC).", "phonopy, phonon dispersion from given force constants (28 atoms): 2 s on 4 vCPUs (AMD EPYC).", "Together these used 17 vCPU-hours."]}}